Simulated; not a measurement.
{"material": "perovskite KTaO₃ with 6 Na for K in 8 formula units, with its cations in a quasi-random order, stress-free", "wanted": "its permittivity, soft modes and gap, as a capacitor's dielectric", "series": ["perovskite KTaO₃ with n times 1 Na for K, with its cations in a quasi-random order, stress-free: the share changes"], "method": "Plane-wave PAW DFT in VASP 6.6.1 (a patched build, r10), at 0 K and without spin, in a neutral periodic cell, K₂Na₆Ta₈O₂₄. It has a cutoff of 600 eV, mostly the GW potentials, a correction for Pulay stress, and 8 k-points, moved a quarter of a step off Γ. Its cations' order is the one in that cell whose pair correlations are nearest to a random alloy's. The learned potential PET-MAD searched for distortions from 34 shaken starts, and PBEsol relaxed its lowest 2 minima and went on from the lowest. As the cell repeats, its remaining K atoms form endless rows of sites under 4 Å apart. Each functional relaxed the atoms and the lattice itself, and went on downhill wherever a vibration at Γ was unstable, alone or with a strain, whose stiffness was taken from the learned potential. So only distortions with this cell's period were tried. Force constants are by central differences: along all 117 directions in PBEsol, and along the soft and polar ones (37 in r²SCAN+rVV10 and 41 in the LDA) in the others, with PBEsol's between the rest. Optical permittivities and Born charges are by perturbation theory, which VASP doesn't have for meta-GGAs. So each permittivity that is labelled r²SCAN+rVV10 has that functional's structure and forces, but PBEsol's optical part and Born charges on that structure. For fields of 1 MV/cm, the atoms are relaxed at fixed strain under the field's forces on their zero-field Born charges, with the symmetry that the field leaves. Gaps are on a finer mesh through Γ. A hybrid's is for the r²SCAN+rVV10 structure, as PBEsol's gap there plus the hybrid's change from it on a coarse mesh. The dielectric-dependent hybrid is PBE0 with its share of exact exchange set to 1 over PBEsol's mean optical permittivity there. In r²SCAN+rVV10 the force on an atom of Na has a numerical ripple as it crosses the real-space grid. That was measured by sliding the whole crystal rigidly, at one k-point, and taken off the force constants, though some of it remains in the structure and in the values in a field. ", "definitions": "Permittivities are relative and at fixed strain, for one domain with classical ions at 0 K, and have no part from moving walls, hopping defects or carriers. a, b and c are the conventional axes of the ideal perovskite structure, as this cell deforms them. Where it shears them, values along a, b and c are along the three perpendicular directions that lie nearest to them. A mean is a third of the trace. A numerical range is for every force constant being 0.1 eV/Å² stiffer or softer, and a permittivity is given as over a value where a direction that carries a dipole is too flat to resolve. The permittivity between two fields is the change in electric displacement over the change in field, each applied to the relaxed cell. An axis's soft mode is the lowest transverse vibration that gives at least a tenth of the ions' permittivity along it, or else the one that gives most. Where several give about a tenth, a slight change in the forces can change which that is. A negative frequency is an imaginary one. A polar distortion is one that allows a polarisation which the ions on their ideal sites wouldn't, and may be only a dopant's off-centring. Shifts are from the nearest ideal sites, less the anions' mean shift. Their polarisation has no part from the electrons, and includes that of the atoms that move around a dopant or vacancy, which isn't ferroelectricity. Space groups hold within 0.012 Å, and coordinations are Hoppe's effective ones. A cell's framework is the bonds of the cations on Ta's sites, up to 1.3 times each one's mean length. The cell counts as its phase while it keeps most of the ideal framework's bonds, gains few others, and keeps roughly its shape, so it may be tilted, distorted, or rebuilt around a dopant.", "known_errors": ["Against measurements, where the first method is judged by marks that were set beforehand. In these checks alone, a cell with any polar distortion counts as having a 1/ε of 0, since none of the measured crystals is ferroelectric.", "1/ε of titanates and KTaO₃ at room temperature, in r²SCAN+rVV10, PBEsol and the LDA: 5 values are off by a mean 46%, 61% and 32%, or with signs −43%, −61% and −12% (mark 20%). That misses. Scored again afterwards, with each polar cell's own permittivity: 5 values are off by a mean 36%, 42% and 32%, or with signs −33%, −41% and −12%.", "1/ε of rutile, titanates and BaZrO₃ under 50 K, in r²SCAN+rVV10, PBEsol and the LDA: 6 values are off by a mean 32%, 49% and 31%, or with signs −27%, −49% and −2.7% (mark 20%). That misses.", "1/ε between undoped oxides or their axes, in r²SCAN+rVV10, PBEsol and the LDA: 20 changes are off by 23%, 24% and 26% of their mean size (mark 50%); the sign is right in 20, 20 and 20 of 20 (mark 80%). That passes. Scored again afterwards, with each polar cell's own permittivity: 20 changes are off by 24%, 26% and 26% of their mean size; the sign is right in 20, 19 and 20 of 20.", "1/ε with doping or alloying, in rutile, perovskites and MgO, where Al in rutile has only a sign, in r²SCAN+rVV10, PBEsol and the LDA: 7 changes are off by 132%, 122% and 136% of their mean size (mark 50%); the sign is right in 8, 5 and 7 of 10 (mark 80%). That misses. Scored again afterwards, with each polar cell's own permittivity: 7 changes are off by 62%, 72% and 63% of their mean size; the sign is right in 8, 6 and 7 of 10.", "Whether a crystal, alloy or strained film is ferroelectric when cold, in r²SCAN+rVV10, PBEsol and the LDA: it's right in 17, 15 and 17 of 19 (mark 80%). That passes.", "SrTiO₃'s permittivity between ±1 MV/cm at room temperature, from a fit that is probably extrapolated, and which of two directions in rutile a field lowers more, in r²SCAN+rVV10, PBEsol and the LDA: 1 value is off by 39%, 54% and 17%, or with signs 39%, 54% and 17% (mark 30%); the sign is right in 1, 1 and 1 of 1 (mark 100%). That misses.", "Undoped oxides' soft modes at room temperature, in r²SCAN+rVV10, PBEsol and the LDA: 11 values are off by a mean 17%, 27% and 15%, or with signs −14%, −27% and −9% (mark 15%). That misses.", "Undoped oxides' lattice constants at room temperature, in r²SCAN+rVV10, PBEsol and the LDA: 12 values are off by a mean 0.2%, 0.3% and 1.2%, or with signs −0.2%, −0.3% and −1.2% (mark 0.5%). That passes.", "Undoped oxides' optical permittivity, which for the first method is PBEsol's on its structure, in r²SCAN+rVV10, PBEsol and the LDA: 7 values are off by a mean 15%, 16% and 15%, or with signs 15%, 16% and 15% (mark 10%). That misses.", "Undoped oxides' gaps, mostly optical ones, in HSE06, the dielectric-dependent hybrid, r²SCAN+rVV10, PBEsol and the LDA: 18 values are off by a mean 8%, 6%, 29%, 42% and 40%, or with signs −2.6%, 3.0%, −29%, −42% and −40% (mark 10%); 11 changes are off by 38%, 20%, 38%, 48% and 43% of their mean size (mark 50%); the sign is right in 10, 11, 10, 9 and 10 of 11 (mark 80%). That passes.", "A ferroelectric cell's permittivity is that of one frozen domain. So a dopant or strain that makes it more polar can lower it here, and yet raise it at room temperature, by bringing the Curie point nearer. No such permittivity has a check against measurements.", "A finer k-mesh moved a soft mode's force constant by up to 0.1 eV/Å² in rutile, anatase and SrTiO₃, which is about 3% of a permittivity of 100, and 30% of one of 1,000. Equivalent axes can differ by as much. Four cases were repeated whole on finer meshes, which moved their gaps by under 1%.", "In the first 63 repeats in Quantum ESPRESSO, with other potentials, PBEsol's 1/ε differed by a median 3%. Soft crystals differed more: KTaO₃'s permittivity was about 330 here and 2,500 there, and BaO's 109 and 75.", "A doped cell is one arrangement, and not an average over them. So the arrangement, and the cell's shape, can decide the sign of a change, and of a trend with the share.", "The learned potential slightly favours polar forms. Of the first 135 cells that were searched again from another seed, two ended lower, by 1 and 4 meV per formula unit. "], "doubts": ["Some of these results are doubtful; see the notes after them."], "static_permittivity_along_a_b_c": {"r²SCAN+rVV10": [162, 162, 320], "PBEsol": [230, 230, 332], "LDA": [142, 142, 217]}, "optical_permittivity_along_a_b_c": {"PBEsol on the r²SCAN+rVV10 structure": [5.32, 5.32, 5.3], "PBEsol": [5.32, 5.32, 5.29], "LDA": [5.35, 5.35, 5.32]}, "along c (the most polarisable axis in PBEsol)": {"static_permittivity's_numerical_range": {"r²SCAN+rVV10": [237, 550], "PBEsol": [255, 520], "LDA": [173, 314]}}, "its_share_of_the_ions'_permittivity": {"r²SCAN+rVV10": [0.76, 0.76, 0.84], "PBEsol": [0.83, 0.83, 0.83], "LDA": [0.66, 0.66, 0.78]}, "the_cell's_lowest_and_highest_optical_vibration_per_cm": {"PBEsol": [50, 941]}, "gap_eV": {"r²SCAN+rVV10": 2.93, "PBEsol": 2.35, "LDA": 2.45, "HSE06": 3.9, "dielectric-dependent hybrid": 4.12}, "dielectric-dependent_hybrid's_share_of_exact_exchange": 0.188, "space_group": {"r²SCAN+rVV10": "P4_2mc, with a polar distortion", "PBEsol": "P4_2mc, with a polar distortion", "LDA": "P4_2mc, with a polar distortion"}, "a_b_c_A": {"r²SCAN+rVV10": [3.914, 3.914, 3.9], "PBEsol": [3.931, 3.931, 3.92], "LDA": [3.888, 3.888, 3.879]}, "angles_deg": {"r²SCAN+rVV10": [90.0, 90.0, 90.0], "PBEsol": [90.0, 90.0, 90.0], "LDA": [90.0, 90.0, 90.0]}, "volume_per_formula_unit_A3": {"r²SCAN+rVV10": 59.74, "PBEsol": 60.57, "LDA": 58.62}, "mean_polar_shift_of_Ta_along_a_b_c_A": {"r²SCAN+rVV10": [0.0, 0.0, 0.014], "PBEsol": [0.0, 0.0, 0.02], "LDA": [0.0, 0.0, 0.022]}, "mean_angle_at_the_anions_that_join_octahedra_deg": {"r²SCAN+rVV10": 161.5, "PBEsol": 164.1, "LDA": 160.3}, "what_explains_them_in_r²SCAN+rVV10": {"by_element": {"Na": {"mean_bond_A": 2.599, "shortest_bond_A": 2.413, "coordination": 8.7, "largest_shift_A": 0.08, "mean_PBEsol_born_charge_along_a_b_c_e": [1.11, 1.11, 1.1]}, "K": {"mean_bond_A": 2.753, "shortest_bond_A": 2.601, "coordination": 10.9, "largest_shift_A": 0.07, "mean_PBEsol_born_charge_along_a_b_c_e": [1.11, 1.11, 1.14]}, "Ta": {"mean_bond_A": 1.981, "shortest_bond_A": 1.968, "coordination": 6.0, "largest_shift_A": 0.03, "mean_PBEsol_born_charge_along_a_b_c_e": [8.49, 8.49, 8.41]}, "O": {"largest_shift_A": 0.36, "mean_PBEsol_born_charge_along_a_b_c_e": [-3.2, -3.2, -3.17]}}, "framework's_bonds": {"ideal": 48, "lost": 0, "new": 0}, "valence_edge": {"over_the_mean_potential_at_the_oxygen_cores_eV": 122.16, "elements'_shares": {"O": 0.99}}, "conduction_edge": {"over_the_mean_potential_at_the_oxygen_cores_eV": 125.09, "elements'_shares": {"Ta": 0.96}}}, "changes": {"from": "perovskite KTaO₃, stress-free", "1000 over the mean static permittivity": {"r²SCAN+rVV10": 0.2, "PBEsol": 0.8, "LDA": -0.2, "methods_agree_on_the_sign": "too close to tell"}, "the gap, in eV": {"r²SCAN+rVV10": 0.31, "PBEsol": 0.23, "LDA": 0.35, "HSE06": 0.32, "dielectric-dependent hybrid": 0.36, "methods_agree_on_the_sign": "yes"}}, "r²SCAN+rVV10_structure": {"cell_A": [[7.827, 0.0, 0.0], [0.0, 7.827, 0.0], [0.0, 0.0, 7.8]], "fractional_positions": {"Na": "0.0000 0.0000 0.9896; 0.0000 0.0000 0.4896; 0.0000 0.5000 0.9993; 0.0000 0.5000 0.5066; 0.5000 0.0000 0.0066; 0.5000 0.0000 0.4993", "K": "0.5000 0.5000 0.0080; 0.5000 0.5000 0.5080", "Ta": "0.2477 0.2480 0.2511; 0.2480 0.2477 0.7511; 0.2477 0.7520 0.2511; 0.2480 0.7523 0.7511; 0.7523 0.2480 0.2511; 0.7520 0.2477 0.7511; 0.7523 0.7520 0.2511; 0.7520 0.7523 0.7511", "O": "0.2791 0.2150 0.9993; 0.0000 0.2198 0.2160; 0.2683 0.0000 0.2891; 0.2150 0.2791 0.4993; 0.0000 0.2683 0.7891; 0.2198 0.0000 0.7160; 0.2791 0.7850 0.9993; 0.0000 0.7802 0.2160; 0.2258 0.5000 0.2195; 0.2150 0.7209 0.4993; 0.0000 0.7317 0.7891; 0.2646 0.5000 0.7727; 0.7209 0.2150 0.9993; 0.5000 0.2646 0.2727; 0.7317 0.0000 0.2891; 0.7850 0.2791 0.4993; 0.5000 0.2258 0.7195; 0.7802 0.0000 0.7160; 0.7209 0.7850 0.9993; 0.5000 0.7354 0.2727; 0.7742 0.5000 0.2195; 0.7850 0.7209 0.4993; 0.5000 0.7742 0.7195; 0.7354 0.5000 0.7727"}}, "notes_on_the_results": {"doubts": ["In r²SCAN+rVV10, PBEsol and the LDA a vibration that carries a dipole is so soft that the static permittivity along c (the most polarisable axis in PBEsol) is uncertain by more than 20%.", "In PBEsol a field of 1 MV/cm seems to switch the cell to another polarisation or form, which may even lie slightly lower, so the permittivity between the fields includes that jump, and may not be reversible.", "In r²SCAN+rVV10, PBEsol and the LDA the cell is polar, so its permittivity may be a frozen ferroelectric's, and far from that at room temperature."]}, "run_times": ["a search with the learned potential PET-MAD, 3 runs (20 to 40 atoms): 94 to 723 s each on 16 vCPUs (AMD EPYC, Intel Xeon).", "PBEsol relaxation in VASP, 3 runs (40 atoms): 258 to 397 s each on 32 vCPUs (AMD EPYC, Intel Xeon).", "PBEsol forces on displaced atoms in VASP, 3 runs (40 atoms): 778 to 1,142 s each on 32 vCPUs (AMD EPYC, Intel Xeon).", "r²SCAN+rVV10 relaxation in VASP, 3 runs (40 atoms): 590 to 1,364 s each on 32 vCPUs (AMD EPYC, Intel Xeon).", "PBEsol permittivity and Born charges by perturbation theory in VASP, 2 runs (40 atoms): 1,357 to 2,121 s each on 32 vCPUs (AMD EPYC, Intel Xeon).", "r²SCAN+rVV10 forces on displaced atoms in VASP, 4 runs (40 atoms): 807 to 1,228 s each on 32 vCPUs (AMD EPYC).", "r²SCAN+rVV10 forces on a crystal that slides across the grid in VASP, 7 runs (20 to 40 atoms): 260 to 1,415 s each on 16 vCPUs (AMD EPYC, Intel Xeon).", "r²SCAN+rVV10 relaxation under constant forces in VASP, 5 runs (40 atoms): 812 to 1,749 s each on 32 vCPUs (AMD EPYC, Intel Xeon).", "r²SCAN+rVV10 levels on a fine mesh in VASP (40 atoms): 829 s on 32 vCPUs (Intel Xeon).", "PBEsol relaxation under constant forces in VASP, 3 runs (40 atoms): 239 to 1,202 s each on 32 vCPUs (AMD EPYC).", "PBEsol levels on a fine mesh in VASP, 2 runs (40 atoms): 398 to 631 s each on 32 vCPUs (AMD EPYC, Intel Xeon).", "LDA relaxation in VASP (40 atoms): 672 s on 32 vCPUs (AMD EPYC).", "LDA forces on displaced atoms in VASP, 2 runs (40 atoms): 548 to 961 s each on 32 vCPUs (AMD EPYC).", "LDA permittivity and Born charges by perturbation theory in VASP (40 atoms): 1,105 s on 32 vCPUs (AMD EPYC).", "LDA relaxation under constant forces in VASP, 2 runs (40 atoms): 355 to 615 s each on 32 vCPUs (AMD EPYC).", "LDA levels on a fine mesh in VASP (40 atoms): 571 s on 32 vCPUs (AMD EPYC).", "HSE06 single point in VASP, 3 runs (20 to 40 atoms): 420 to 1,874 s each on 32 vCPUs (AMD EPYC).", "dielectric-dependent hybrid single point in VASP (40 atoms): 1,071 s on 32 vCPUs (AMD EPYC).", "PBEsol relaxation in VASP, 5 runs (20 atoms): 74 to 516 s each on 16 vCPUs (AMD EPYC, Intel Xeon).", "PBEsol forces on displaced atoms in VASP, 3 runs (20 atoms): 404 to 520 s each on 16 vCPUs (AMD EPYC, Intel Xeon).", "r²SCAN+rVV10 relaxation in VASP, 2 runs (20 atoms): 527 to 1,005 s each on 16 vCPUs (AMD EPYC, Intel Xeon).", "PBEsol permittivity and Born charges by perturbation theory in VASP, 2 runs (20 atoms): 509 to 524 s each on 16 vCPUs (AMD EPYC).", "r²SCAN+rVV10 forces on displaced atoms in VASP, 5 runs (20 atoms): 503 to 849 s each on 16 vCPUs (AMD EPYC, Intel Xeon).", "LDA relaxation in VASP, 2 runs (20 atoms): 160 to 279 s each on 16 vCPUs (AMD EPYC).", "LDA forces on displaced atoms in VASP, 3 runs (20 atoms): 144 to 421 s each on 16 vCPUs (AMD EPYC).", "PBEsol levels on a fine mesh in VASP, 2 runs (20 atoms): 158 to 189 s each on 16 vCPUs (AMD EPYC)."]}